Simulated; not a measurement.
{"formula": "Ni4GeSi3", "space_group": "P2_1/m", "property": "surface energy and work function", "of": {"face": "(1 0 0)", "terminations": ["2 Si, with 4 Ni at 0.94 Å beneath it as cut", "GeSi, with 4 Ni at 0.95 Å beneath it as cut"]}, "method": {"name": "r²SCAN on a slab", "program": "dft", "known_error": "In our r²SCAN tests, work functions were 0.2 eV too low on average and up to 0.7 (37 faces of 16 crystals), and five elements' mean surface energies within 21% of measurement; compounds' are untested."}, "notes": ["The slab has no spin, so any moment that Ni would take up at the face is left out.", "The surface stress is rough: in our test on one face of a metal, it went from 0.8 to 1.9 N/m with the mesh and the thickness.", "The slab's two sides differ, so its energy and stress are their means, and any pair of numbers is in the order of the terminations.", "The slab is bare and stoichiometric. A learned potential (PET-OMat) chose its cut and starting positions, from which r²SCAN relaxed it, with its middle held. A reconstruction may have been missed, and no other thickness was tried."], "values": {"mean_surface_energy_J_per_m2": 2.23, "work_function_eV": [4.94, 4.84], "mean_tensile_surface_stress_averaged_over_directions_N_per_m": 2.1, "outer_atoms_move_out_from_slab_middle_A": [{"Si": -0.13}, {"Si": -0.15, "Ge": 0.01}]}, "structure": {"cell": {"a": 5.175, "b": 3.358, "c": 11.275, "beta": 90.07}, "sites": [["Ni", "2e", 0.0057, 0.25, 0.0925], ["Ni", "2e", 0.0125, 0.25, 0.592], ["Ni", "2e", 0.4964, 0.25, 0.6533], ["Ni", "2e", 0.5126, 0.25, 0.1521], ["Ge", "2e", 0.1838, 0.25, 0.2921], ["Si", "2e", 0.183, 0.25, 0.7939], ["Si", "2e", 0.6801, 0.25, 0.9586], ["Si", "2e", 0.6818, 0.25, 0.4604]], "relaxed_in": "r²SCAN", "starting_structure": "an ordered model of a disordered alloy, made by putting other elements into a structure from the Materials Project or the Crystallography Open Database and relaxing it with the learned potential PET-OMat", "slab": {"atoms": 32, "thickness_A": 10.4, "surface_cell": {"a": 3.36, "b": 11.28, "gamma": 90.0}}}, "ground_state": {"method": "r²SCAN", "program": "dft", "energy_above_hull_meV_per_atom": 23, "magnetic_order": "none"}, "notes_on_the_results": {"notes": ["The cut breaks 23.8 Ni–Si (2.26 to 2.41 Å), 10.6 Ni–Ni (2.60 to 2.76 Å) and 7.9 Ni–Ge (2.32 to 2.44 Å) bonds per nm², for the two new faces together.", "Another cut of this face gives 2.17 J/m², as the mean of its two sides.", "Another cut of this face gives 2.29 J/m²."]}, "run_times": {"this_property": ["The learned potential PET-OMat, first guess at the structure, which DFT may not use (16 atoms): 12 s on 4 vCPUs (AMD EPYC).", "The learned potential PET-OMat, screening and relaxations of candidate slabs, 3 runs (at most 112 atoms): from 63 s (1 face) to 3.0 min (14 faces) on 16 vCPUs, summing to 5.3 min.", "r²SCAN relaxation in a fixed cell, 5 runs (cell with vacuum): from 28 s (32 atoms, 44 k-points, 5 steps) to 2.9 min (64 atoms, 24 k-points, 8 steps) on 16 vCPUs (AMD EPYC), summing to 6.2 min.", "r²SCAN single point, 8 runs: from 24 s (16 atoms, 1,105 k-points) to 1.8 min (32 atoms, 99 k-points, cell with vacuum) on 16 vCPUs (AMD EPYC), summing to 8.8 min.", "r²SCAN single point (16 atoms, 1,265 k-points): 3.2 min on 4 vCPUs (Intel Xeon 6975P-C).", "Together these used 5.6 vCPU-hours.", "These runs were for 5 cuts of its faces together."]}}